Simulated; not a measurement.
{"material": "Ni on AlSb(001)", "family": "semiconductors under one contact", "design": {"semiconductor": "AlSb", "face": "(001)", "contact": "Ni"}, "name": "Ni on AlSb(001)", "semiconductor": "AlSb", "semiconductor_face": "(001)", "contact": "Ni", "contact_structure": "fcc", "contact_space_group": "Fm-3m", "spin": "collinear, started from parallel moments", "terminating_element": null, "segregated_element": null, "method": "Periodic cells of alternating semiconductor and contact, each with two interfaces and its own orientation of the contact, which takes the strain. The learned potential PET-MAD chose each cell's endings and arrangement. Our DFT code then relaxed all but the semiconductor's middle in r²SCAN (PAW, 480 eV). A barrier joins r²SCAN's Fermi level to the bulk's HSE06 band edges through the electrostatic potential in that middle, with spin–orbit coupling in the valence edge. It and the interface energy are means of the cell's two interfaces. The interface energy is against the bulk semiconductor and the strained contact, whose strain energy is r²SCAN's, at the chemical potentials given, which are in the middle of any range that is left free, and against the pure element for any added atoms. What any stress in that crystal adds to their difference is taken out. The comparison with measurements doesn't test that strain energy. The interface energy with no reservoir has each cell at the potentials that favour it least, of those that the two crystals allow. A relaxation has settled once its forces are under 0.12 eV/Å and the next step promises under 0.03 eV, or once they are under 0.35 eV/Å and two steps have gained under 0.03 eV.", "check_against_measurements": {"summary": "The calculated electron barriers were compared with 84 published values, for cleanly laid metals and a few silicides on 16 semiconductors, and their difference between two semiconductors under one contact was 0.42 eV off (root mean square), or 0.38 eV without two partly finished cases. Diamond, SiC, GaN and ZnO were then set aside, as their barriers had been 0.6 to 1.2 eV off in separate checks of changing the contact, and on the other eleven it was 0.30 eV off, against 0.58 eV for predicting none, with barriers that were 0.16 eV too low on average, and nearly 0.4 eV on ZnS, ZnTe and CdTe. The difference between two contacts on one III–V crystal was worse than predicting none, and so was that between two nitrides or other such compounds on Si or Ge. On Ge, counting a later comparison, six of the seven contacts that were calculated under 0.35 eV measure 0.49 to 0.60. The ordered alloys, InAs, GaSb, AlSb, AlP, BP, BAs, BeTe, CdSe, the polar faces of CdS, compound contacts on any of these but Si and Ge, hole barriers, interface energies and the effect of changing the face are unchecked.", "properties": {"electron barrier": {"bar": "missed, with an error in a change of 0.42 eV, against a bar of 0.40 and 1.50 for predicting no change, once two partly finished cases are counted", "least_change_taken_as_resolved": "0.45 eV"}}, "failed": {"a barrier's change between two contacts on one III–V crystal": "an error in a change of 0.22 eV, against a bar of 0.40 and 0.17 for predicting no change", "a barrier's change between two nitrides or other such compounds on Si or Ge": "an error in a change of 0.36 eV, against a bar of 0.40 and 0.26 for predicting no change"}}, "notes": ["every interface is clean and at 0 K; the search lets the outer 3 to 4 Å of each crystal mix, which for a reactive metal can take up most or all of the contact, as that may be only 11 Å thick", "the search is short and can miss the lowest arrangement, and the barriers have no image lowering or band bending", "the k-mesh is shifted to leave out the zone's centre, so states at a band's very edge aren't sampled; a negative barrier means that the Fermi level lies in the band, and its size is rough", "VASP supplied the band edges' small steps from the k-mesh to the true extrema, and the spin–orbit shift"], "caution": "Some of these results are doubtful; see the notes after them.", "electron_barrier_eV": 0.98, "hole_barrier_eV": 0.6, "hse06_band_gap_eV": 1.57, "interface_energy_J_per_m2": 0.25, "interface_energy_with_no_reservoir_J_per_m2": 0.36, "values_are": "means over the cells", "cells_without_a_result": 0, "barrier_standard_error_eV": 0.08, "barrier_standard_error_is": "from the 0.14 eV by which such a contact's cells usually scatter", "chemical_potentials_against_the_elements_eV": {"Al": -0.27, "Sb": -0.27, "Ni": 0.0}, "cells": [{"contact_face": "(100)", "contact_strains_percent": [-1.4, -1.4], "area_angstrom2": 76.4, "formula": "Al36Ni98Sb32", "electron_barrier_eV": 0.91, "hole_barrier_eV": 0.66, "interface_energy_J_per_m2": 0.24, "rough_electron_barriers_at_the_semiconductors_upper_and_lower_faces_from_the_field_in_its_middle_eV": [1.08, 0.74], "k_mesh": [4, 4, 1], "largest_force_eV_per_angstrom": 0.042, "relaxation_settled": true, "thickest_mixed_layer_angstrom": 1.9, "contact_atoms": 98, "contact_atoms_over_3.6_angstrom_from_the_semiconductors": 48, "structure_from_the_learned_potential": {"lattice_angstrom": [[8.74, 0.0, 0.0], [0.0, 8.74, 0.0], [-0.769, -2.268, 37.311]], "species": ["Ni", "Ni", "Ni", "Ni", "Ni", "Ni", "Ni", "Ni", "Ni", "Ni", "Ni", "Ni", "Ni", "Ni", "Ni", "Al", "Ni", "Al", "Ni", "Ni", "Ni", "Al", "Ni", "Al", "Ni", "Ni", "Ni", "Ni", "Sb", "Sb", "Sb", "Sb", "Al", "Al", "Al", "Al", "Sb", "Sb", "Sb", "Sb", "Al", "Al", "Al", "Al", "Sb", "Sb", "Sb", "Sb", "Al", "Al", "Al", "Al", "Sb", "Sb", "Sb", "Sb", "Al", "Al", "Al", "Al", "Sb", "Sb", "Sb", "Sb", "Al", "Al", "Al", "Al", "Sb", "Sb", "Sb", "Sb", "Al", "Al", "Al", "Al", "Sb", "Sb", "Sb", "Sb", "Al", "Al", "Al", "Al", "Sb", "Sb", "Ni", "Ni", "Ni", "Ni", "Sb", "Ni", "Sb", "Ni", "Ni", "Ni", "Al", "Al", "Al", "Ni", "Al", "Ni", "Ni", "Ni", "Ni", "Ni", "Ni", "Ni", "Ni", "Ni", "Ni", "Ni", "Ni", "Ni", "Ni", "Ni", "Ni", "Ni", "Ni", "Ni", "Ni", "Ni", "Ni", "Ni", "Ni", "Ni", "Ni", "Ni", "Ni", "Ni", "Ni", "Ni", "Ni", "Ni", "Ni", "Ni", "Ni", "Ni", "Ni", "Ni", "Ni", "Ni", "Ni", "Ni", "Ni", "Ni", "Ni", "Ni", "Ni", "Ni", "Ni", "Ni", "Ni", "Ni", "Ni", "Ni", "Ni", "Ni", "Ni", "Ni", "Ni", "Ni", "Ni", "Ni", "Ni", "Ni"], "cartesian_positions_angstrom": [[0.789, 1.653, -14.166], [1.434, 6.997, -14.145], [8.139, 8.336, -14.151], [2.765, 0.318, -14.145], [0.067, 5.024, -14.14], [7.452, 2.999, -14.143], [6.13, 0.983, -14.132], [6.776, 6.379, -14.119], [5.452, 4.328, -14.107], [4.775, 7.698, -14.109], [2.121, 3.651, -14.101], [3.451, 5.671, -14.091], [4.126, 2.335, -14.089], [1.083, 8.663, -12.475], [0.378, 3.327, -12.473], [7.925, 1.284, -12.465], [7.073, 4.728, -12.416], [4.397, 0.699, -12.424], [1.779, 5.342, -12.346], [3.868, 3.95, -12.345], [3.052, 7.334, -12.339], [8.492, 6.679, -12.302], [6.477, 8.065, -12.295], [5.085, 6.062, -12.266], [2.351, 1.984, -12.14], [5.926, 2.529, -12.16], [8.725, 4.77, -10.695], [4.594, 7.942, -10.625], [2.265, 3.858, -10.363], [2.219, 0.119, -10.296], [6.383, 4.016, -10.163], [6.61, 0.563, -10.078], [0.083, 0.058, -8.555], [4.266, 4.325, -8.539], [8.738, 4.358, -8.468], [4.366, 0.02, -8.452], [4.362, 6.525, -6.995], [4.355, 2.19, -6.938], [0.003, 6.591, -7.004], [0.023, 2.191, -6.94], [6.555, 2.185, -5.408], [6.555, 6.555, -5.408], [2.185, 2.185, -5.408], [2.185, 6.555, -5.408], [6.555, 4.37, -3.863], [6.555, 0.0, -3.863], [2.185, 4.37, -3.863], [2.185, 0.0, -3.863], [0.0, 0.0, -2.318], [0.0, 4.37, -2.318], [4.37, 0.0, -2.318], [4.37, 4.37, -2.318], [0.0, 2.185, -0.772], [0.0, 6.555, -0.772], [4.37, 2.185, -0.772], [4.37, 6.555, -0.772], [2.185, 6.555, 0.772], [2.185, 2.185, 0.772], [6.555, 6.555, 0.772], [6.555, 2.185, 0.772], [2.185, 0.0, 2.318], [2.185, 4.37, 2.318], [6.555, 0.0, 2.318], [6.555, 4.37, 2.318], [4.37, 4.37, 3.863], [4.37, 0.0, 3.863], [0.0, 4.37, 3.863], [0.0, 0.0, 3.863], [4.37, 6.555, 5.408], [4.37, 2.185, 5.408], [0.0, 6.555, 5.408], [0.0, 2.185, 5.408], [6.558, 2.282, 6.92], [6.551, 6.571, 6.999], [2.184, 2.268, 6.882], [2.182, 6.568, 7.02], [6.554, 4.34, 8.552], [2.161, 4.279, 8.54], [6.609, 0.133, 8.47], [2.156, 0.166, 8.449], [8.706, 3.685, 10.133], [4.36, 3.797, 10.087], [4.43, 0.775, 10.142], [8.72, 0.802, 10.405], [4.286, 6.689, 10.538], [8.928, 6.564, 10.405], [6.684, 7.935, 10.786], [2.16, 8.235, 10.85], [-0.441, 2.394, 12.16], [4.441, 2.251, 12.013], [6.318, 3.843, 12.412], [4.169, 5.209, 12.52], [2.36, 3.545, 12.387], [8.719, 8.261, 12.461], [0.261, 4.798, 12.347], [1.525, 1.273, 12.542], [6.546, 0.744, 12.612], [3.504, 0.136, 12.738], [7.326, 6.382, 12.717], [5.292, 7.415, 12.734], [1.983, 6.652, 12.677], [0.911, 3.056, 14.358], [8.41, 1.053, 14.341], [6.412, 2.373, 14.411], [4.384, 3.703, 14.406], [2.331, 5.061, 14.41], [9.047, 6.454, 14.391], [3.016, 1.778, 14.411], [1.669, 8.445, 14.37], [7.721, 4.446, 14.431], [7.035, 7.853, 14.47], [5.028, 0.427, 14.474], [5.697, 5.745, 14.434], [3.672, 7.067, 14.41], [4.689, 2.079, 16.178], [6.039, 4.084, 16.18], [4.008, 5.407, 16.171], [5.356, 7.449, 16.176], [6.727, 0.747, 16.202], [8.056, 2.736, 16.167], [0.656, 4.758, 16.152], [7.377, 6.109, 16.177], [8.734, 8.131, 16.158], [1.322, 1.404, 16.147], [2.658, 3.409, 16.173], [1.995, 6.773, 16.153], [3.322, 0.048, 16.154], [6.371, 2.409, 17.934], [7.716, 4.426, 17.921], [5.692, 5.769, 17.925], [7.046, 7.784, 17.925], [8.397, 1.063, 17.929], [0.99, 3.08, 17.92], [2.328, 5.097, 17.92], [9.06, 6.442, 17.918], [1.662, 8.454, 17.917], [3.002, 1.728, 17.916], [4.346, 3.749, 17.926], [3.674, 7.109, 17.912], [5.021, 0.388, 17.917], [8.051, 2.741, 19.673], [0.656, 4.757, 19.672], [7.374, 6.102, 19.675], [8.727, 8.119, 19.675], [1.33, 1.397, 19.673], [2.67, 3.414, 19.671], [4.011, 5.432, 19.675], [2.001, 6.776, 19.674], [3.346, 0.053, 19.667], [4.683, 2.068, 19.672], [6.026, 4.088, 19.674], [5.357, 7.448, 19.673], [6.705, 0.725, 19.677], [0.997, 3.07, 21.43], [2.343, 5.091, 21.433], [9.057, 6.431, 21.416], [1.685, 8.467, 21.423], [3.007, 1.74, 21.434], [4.343, 3.743, 21.43], [5.684, 5.767, 21.432], [3.678, 7.118, 21.427], [5.019, 0.39, 21.428], [6.357, 2.415, 21.428], [7.711, 4.411, 21.41], [7.044, 7.785, 21.419], [8.392, 1.064, 21.428]]}, "structure_relaxed_in_r2scan": {"lattice_angstrom": [[8.74, 0.0, 0.0], [0.0, 8.74, 0.0], [-0.773, -2.261, 37.39]], "species": ["Ni", "Ni", "Ni", "Ni", "Ni", "Ni", "Ni", "Ni", "Ni", "Ni", "Ni", "Ni", "Ni", "Ni", "Ni", "Al", "Ni", "Al", "Ni", "Ni", "Ni", "Al", "Ni", "Al", "Ni", "Ni", "Ni", "Ni", "Sb", "Sb", "Sb", "Sb", "Al", "Al", "Al", "Al", "Sb", "Sb", "Sb", "Sb", "Al", "Al", "Al", "Al", "Sb", "Sb", "Sb", "Sb", "Al", "Al", "Al", "Al", "Sb", "Sb", "Sb", "Sb", "Al", "Al", "Al", "Al", "Sb", "Sb", "Sb", "Sb", "Al", "Al", "Al", "Al", "Sb", "Sb", "Sb", "Sb", "Al", "Al", "Al", "Al", "Sb", "Sb", "Sb", "Sb", "Al", "Al", "Al", "Al", "Sb", "Sb", "Ni", "Ni", "Ni", "Ni", "Sb", "Ni", "Sb", "Ni", "Ni", "Ni", "Al", "Al", "Al", "Ni", "Al", "Ni", "Ni", "Ni", "Ni", "Ni", "Ni", "Ni", "Ni", "Ni", "Ni", "Ni", "Ni", "Ni", "Ni", "Ni", "Ni", "Ni", "Ni", "Ni", "Ni", "Ni", "Ni", "Ni", "Ni", "Ni", "Ni", "Ni", "Ni", "Ni", "Ni", "Ni", "Ni", "Ni", "Ni", "Ni", "Ni", "Ni", "Ni", "Ni", "Ni", "Ni", "Ni", "Ni", "Ni", "Ni", "Ni", "Ni", "Ni", "Ni", "Ni", "Ni", "Ni", "Ni", "Ni", "Ni", "Ni", "Ni", "Ni", "Ni", "Ni", "Ni", "Ni", "Ni", "Ni", "Ni"], "cartesian_positions_angstrom": [[0.785, 1.64, -14.196], [1.438, 6.996, -14.165], [8.14, 8.33, -14.183], [2.767, 0.316, -14.173], [0.063, 5.015, -14.167], [7.452, 2.993, -14.175], [6.131, 0.98, -14.166], [6.777, 6.372, -14.148], [5.451, 4.319, -14.144], [4.78, 7.7, -14.153], [2.123, 3.634, -14.112], [3.446, 5.663, -14.12], [4.128, 2.324, -14.128], [1.085, 8.651, -12.484], [0.369, 3.335, -12.507], [7.937, 1.268, -12.454], [7.05, 4.715, -12.412], [4.393, 0.703, -12.404], [1.778, 5.33, -12.369], [3.873, 3.938, -12.369], [3.06, 7.327, -12.373], [8.476, 6.675, -12.267], [6.465, 8.074, -12.289], [5.092, 6.074, -12.237], [2.341, 1.982, -12.126], [5.948, 2.498, -12.142], [8.729, 4.789, -10.694], [4.601, 7.938, -10.611], [2.266, 3.867, -10.356], [2.233, 0.108, -10.305], [6.404, 3.99, -10.142], [6.598, 0.59, -10.076], [0.094, 0.056, -8.578], [4.257, 4.357, -8.566], [8.755, 4.347, -8.464], [4.356, 0.035, -8.444], [4.359, 6.533, -6.981], [4.354, 2.216, -6.942], [-0.001, 6.596, -6.998], [0.026, 2.175, -6.936], [6.555, 2.185, -5.408], [6.555, 6.555, -5.408], [2.185, 2.185, -5.408], [2.185, 6.555, -5.408], [6.555, 4.37, -3.863], [6.555, 0.0, -3.863], [2.185, 4.37, -3.863], [2.185, 0.0, -3.863], [0.0, 0.0, -2.318], [0.0, 4.37, -2.318], [4.37, 0.0, -2.318], [4.37, 4.37, -2.318], [0.0, 2.185, -0.772], [0.0, 6.555, -0.772], [4.37, 2.185, -0.772], [4.37, 6.555, -0.772], [2.185, 6.555, 0.772], [2.185, 2.185, 0.772], [6.555, 6.555, 0.772], [6.555, 2.185, 0.772], [2.185, 0.0, 2.318], [2.185, 4.37, 2.318], [6.555, 0.0, 2.318], [6.555, 4.37, 2.318], [4.37, 4.37, 3.863], [4.37, 0.0, 3.863], [0.0, 4.37, 3.863], [0.0, 0.0, 3.863], [4.37, 6.555, 5.408], [4.37, 2.185, 5.408], [0.0, 6.555, 5.408], [0.0, 2.185, 5.408], [6.556, 2.294, 6.912], [6.551, 6.576, 7.005], [2.184, 2.278, 6.874], [2.191, 6.572, 7.019], [6.546, 4.343, 8.559], [2.165, 4.288, 8.54], [6.626, 0.146, 8.447], [2.174, 0.171, 8.43], [8.704, 3.675, 10.134], [4.356, 3.813, 10.127], [4.449, 0.786, 10.149], [8.723, 0.801, 10.383], [4.258, 6.708, 10.508], [8.925, 6.562, 10.397], [6.682, 7.933, 10.759], [2.129, 8.231, 10.834], [-0.443, 2.367, 12.154], [4.444, 2.246, 12.051], [6.348, 3.835, 12.406], [4.189, 5.184, 12.477], [2.351, 3.552, 12.381], [8.716, 8.288, 12.473], [0.25, 4.794, 12.327], [1.545, 1.278, 12.541], [6.531, 0.738, 12.568], [3.505, 0.114, 12.699], [7.329, 6.392, 12.682], [5.293, 7.402, 12.702], [1.983, 6.638, 12.631], [0.923, 3.054, 14.378], [8.414, 1.061, 14.367], [6.398, 2.367, 14.405], [4.376, 3.717, 14.423], [2.325, 5.071, 14.415], [9.049, 6.452, 14.389], [3.026, 1.774, 14.41], [1.672, 8.445, 14.374], [7.72, 4.438, 14.444], [7.036, 7.85, 14.47], [5.024, 0.423, 14.465], [5.699, 5.747, 14.442], [3.669, 7.062, 14.411], [4.687, 2.07, 16.179], [6.036, 4.081, 16.184], [4.007, 5.413, 16.179], [5.363, 7.455, 16.177], [6.723, 0.745, 16.208], [8.052, 2.73, 16.177], [0.657, 4.758, 16.161], [7.375, 6.105, 16.181], [8.73, 8.123, 16.165], [1.326, 1.402, 16.153], [2.665, 3.408, 16.183], [1.997, 6.778, 16.163], [3.325, 0.042, 16.159], [6.37, 2.406, 17.948], [7.713, 4.425, 17.928], [5.691, 5.769, 17.94], [7.046, 7.781, 17.935], [8.391, 1.066, 17.94], [0.992, 3.08, 17.93], [2.332, 5.097, 17.935], [9.06, 6.44, 17.936], [1.656, 8.452, 17.932], [3.005, 1.721, 17.924], [4.348, 3.746, 17.94], [3.679, 7.11, 17.927], [5.023, 0.388, 17.936], [8.055, 2.743, 19.703], [0.656, 4.757, 19.699], [7.375, 6.1, 19.709], [8.726, 8.123, 19.702], [1.327, 1.395, 19.693], [2.667, 3.408, 19.706], [4.01, 5.426, 19.711], [2.001, 6.773, 19.708], [3.343, 0.056, 19.696], [4.684, 2.067, 19.703], [6.027, 4.085, 19.701], [5.359, 7.447, 19.704], [6.705, 0.729, 19.714], [0.988, 3.065, 21.474], [2.341, 5.093, 21.48], [9.051, 6.43, 21.458], [1.685, 8.465, 21.466], [2.996, 1.741, 21.475], [4.34, 3.736, 21.47], [5.684, 5.764, 21.474], [3.677, 7.123, 21.459], [5.018, 0.391, 21.474], [6.361, 2.42, 21.475], [7.715, 4.407, 21.454], [7.041, 7.787, 21.454], [8.396, 1.058, 21.475]]}}, {"contact_face": "(110)", "contact_strains_percent": [2.6, -3.3], "area_angstrom2": 76.4, "formula": "Al37Ni89Sb32", "electron_barrier_eV": 1.07, "hole_barrier_eV": 0.5, "interface_energy_J_per_m2": 0.12, "k_mesh": [4, 2, 1], "largest_force_eV_per_angstrom": 0.036, "relaxation_settled": true, "thickest_mixed_layer_angstrom": 2.4, "contact_atoms": 89, "contact_atoms_over_3.6_angstrom_from_the_semiconductors": 38, "structure_from_the_learned_potential": {"lattice_angstrom": [[4.37, 4.37, 0.0], [-8.74, 8.74, 0.0], [1.611, -3.127, 36.002]], "species": ["Ni", "Ni", "Ni", "Ni", "Ni", "Ni", "Ni", "Ni", "Ni", "Ni", "Ni", "Ni", "Ni", "Ni", "Ni", "Ni", "Ni", "Ni", "Al", "Al", "Ni", "Al", "Al", "Ni", "Ni", "Ni", "Ni", "Ni", "Ni", "Sb", "Ni", "Sb", "Sb", "Al", "Sb", "Al", "Al", "Al", "Sb", "Sb", "Sb", "Sb", "Al", "Al", "Al", "Al", "Sb", "Sb", "Sb", "Sb", "Al", "Al", "Al", "Al", "Sb", "Sb", "Sb", "Sb", "Al", "Al", "Al", "Al", "Sb", "Sb", "Sb", "Sb", "Al", "Al", "Al", "Al", "Sb", "Sb", "Sb", "Sb", "Al", "Al", "Al", "Al", "Sb", "Sb", "Sb", "Sb", "Al", "Al", "Al", "Al", "Sb", "Ni", "Sb", "Sb", "Ni", "Sb", "Al", "Ni", "Ni", "Ni", "Ni", "Ni", "Ni", "Ni", "Al", "Al", "Al", "Al", "Ni", "Ni", "Ni", "Ni", "Ni", "Ni", "Ni", "Ni", "Ni", "Ni", "Ni", "Ni", "Ni", "Ni", "Ni", "Ni", "Ni", "Ni", "Ni", "Ni", "Ni", "Ni", "Ni", "Ni", "Ni", "Ni", "Ni", "Ni", "Ni", "Ni", "Ni", "Ni", "Ni", "Ni", "Ni", "Ni", "Ni", "Ni", "Ni", "Ni", "Ni", "Ni", "Ni", "Ni", "Ni", "Ni", "Ni", "Ni", "Ni", "Ni", "Ni", "Ni", "Ni", "Ni"], "cartesian_positions_angstrom": [[-1.923, 9.028, -14.154], [-2.414, 6.555, -14.157], [-2.988, 4.032, -14.105], [0.856, 5.951, -14.048], [-5.44, 9.455, -14.028], [-4.969, 11.843, -13.937], [-5.817, 7.039, -14.0], [-0.149, 1.135, -13.94], [0.296, 3.546, -13.908], [-3.788, 8.097, -12.957], [-4.21, 5.606, -12.947], [-0.532, 7.471, -12.973], [-1.237, 4.99, -12.772], [-3.371, 10.458, -12.707], [2.208, 4.526, -12.7], [-7.304, 8.413, -12.668], [1.793, 2.125, -12.624], [-1.774, 2.636, -12.578], [-1.65, 9.112, -11.78], [-5.31, 9.424, -11.647], [-2.474, 6.694, -11.664], [-0.178, 1.12, -11.574], [0.555, 5.948, -11.54], [-4.958, 11.885, -11.435], [-5.288, 7.064, -11.42], [0.216, 3.55, -11.253], [-3.575, 4.105, -11.166], [-3.491, 8.51, -10.419], [-1.421, 5.18, -10.233], [-2.976, 11.126, -10.149], [2.269, 4.698, -10.162], [1.933, 2.223, -9.888], [-1.886, 2.812, -9.825], [-3.84, 6.064, -9.757], [-1.108, 7.575, -9.472], [0.321, 4.464, -8.68], [3.982, 4.388, -8.597], [-4.226, 8.781, -8.303], [0.025, 2.216, -6.974], [0.008, 6.46, -6.903], [-4.36, 6.461, -7.016], [-4.397, 11.019, -6.896], [-2.185, 10.925, -5.408], [2.185, 2.185, -5.408], [-2.185, 2.185, -5.408], [-2.185, 6.555, -5.408], [-6.555, 8.74, -3.863], [2.185, 4.37, -3.863], [-2.185, 4.37, -3.863], [-2.185, 8.74, -3.863], [0.0, 8.74, -2.318], [-4.37, 8.74, -2.318], [0.0, 0.0, -2.318], [0.0, 4.37, -2.318], [-4.37, 6.555, -0.772], [-4.37, 10.925, -0.772], [0.0, 2.185, -0.772], [0.0, 6.555, -0.772], [-2.185, 2.185, 0.772], [-2.185, 6.555, 0.772], [-2.185, 10.925, 0.772], [2.185, 2.185, 0.772], [-2.185, 4.37, 2.318], [-2.185, 8.74, 2.318], [-6.555, 8.74, 2.318], [2.185, 4.37, 2.318], [0.0, 0.0, 3.863], [0.0, 4.37, 3.863], [-4.37, 4.37, 3.863], [-4.37, 8.74, 3.863], [0.0, 2.185, 5.408], [0.0, 6.555, 5.408], [-4.37, 6.555, 5.408], [-4.37, 10.925, 5.408], [-2.204, 11.0, 7.1], [2.234, 2.151, 6.988], [-2.203, 2.158, 6.847], [-2.2, 6.607, 6.911], [-2.272, 4.358, 8.293], [2.406, 4.398, 8.373], [-2.395, 8.709, 8.554], [-6.55, 8.852, 8.827], [0.033, 3.713, 9.417], [-0.07, 8.448, 9.82], [-0.11, 1.119, 10.239], [-4.61, 8.774, 10.801], [0.643, 5.807, 11.115], [-2.252, 8.368, 11.14], [-3.625, 6.118, 11.598], [-2.88, 10.797, 11.724], [-6.861, 8.971, 11.676], [2.293, 2.799, 11.765], [-0.864, 3.339, 12.035], [0.122, 8.054, 12.102], [2.93, 5.319, 12.166], [-4.865, 10.104, 13.11], [-1.268, 9.704, 13.243], [-2.314, 4.792, 13.323], [0.536, 1.855, 13.308], [0.935, 4.375, 13.32], [-1.779, 7.278, 13.367], [-5.281, 7.769, 13.409], [-4.269, 12.628, 13.41], [1.502, 6.746, 13.569], [-2.859, 11.091, 14.507], [-3.774, 6.3, 14.546], [2.49, 2.884, 14.516], [-3.304, 8.745, 14.54], [-0.884, 3.354, 14.582], [-6.71, 9.21, 14.585], [0.064, 8.243, 14.644], [-0.468, 5.771, 14.654], [2.998, 5.295, 14.668], [-4.785, 10.171, 15.768], [-1.389, 9.695, 15.817], [-5.264, 7.735, 15.822], [1.061, 4.337, 15.811], [-1.903, 7.266, 15.841], [-2.374, 4.806, 15.832], [0.573, 1.915, 15.819], [-4.257, 12.573, 15.838], [1.515, 6.762, 15.92], [-3.349, 8.715, 17.05], [-2.834, 11.127, 17.04], [2.533, 2.883, 17.014], [-6.701, 9.193, 17.048], [3.028, 5.31, 17.07], [-0.44, 5.796, 17.063], [-0.881, 3.372, 17.045], [0.031, 8.224, 17.086], [-3.839, 6.277, 17.045], [-4.778, 10.159, 18.28], [-4.26, 12.582, 18.298], [1.085, 4.352, 18.236], [0.603, 1.916, 18.265], [1.533, 6.779, 18.301], [-1.92, 7.254, 18.312], [-2.382, 4.823, 18.269], [-1.421, 9.674, 18.308], [-5.289, 7.733, 18.317], [2.535, 2.871, 19.487], [3.038, 5.313, 19.487], [-0.412, 5.82, 19.462], [-0.852, 3.39, 19.453], [0.043, 8.236, 19.544], [-3.364, 8.701, 19.568], [-3.859, 6.287, 19.527], [-2.856, 11.116, 19.552], [-6.729, 9.181, 19.552], [1.094, 4.36, 20.639], [1.597, 6.816, 20.677], [-1.884, 7.286, 20.788], [-2.332, 4.874, 20.683], [-1.412, 9.682, 20.823], [-4.818, 10.131, 20.799], [-5.332, 7.741, 20.84], [-4.305, 12.553, 20.791], [0.575, 1.893, 20.726]]}, "structure_relaxed_in_r2scan": {"lattice_angstrom": [[4.37, 4.37, 0.0], [-8.74, 8.74, 0.0], [1.603, -3.151, 36.065]], "species": ["Ni", "Ni", "Ni", "Ni", "Ni", "Ni", "Ni", "Ni", "Ni", "Ni", "Ni", "Ni", "Ni", "Ni", "Ni", "Ni", "Ni", "Ni", "Al", "Al", "Ni", "Al", "Al", "Ni", "Ni", "Ni", "Ni", "Ni", "Ni", "Sb", "Ni", "Sb", "Sb", "Al", "Sb", "Al", "Al", "Al", "Sb", "Sb", "Sb", "Sb", "Al", "Al", "Al", "Al", "Sb", "Sb", "Sb", "Sb", "Al", "Al", "Al", "Al", "Sb", "Sb", "Sb", "Sb", "Al", "Al", "Al", "Al", "Sb", "Sb", "Sb", "Sb", "Al", "Al", "Al", "Al", "Sb", "Sb", "Sb", "Sb", "Al", "Al", "Al", "Al", "Sb", "Sb", "Sb", "Sb", "Al", "Al", "Al", "Al", "Sb", "Ni", "Sb", "Sb", "Ni", "Sb", "Al", "Ni", "Ni", "Ni", "Ni", "Ni", "Ni", "Ni", "Al", "Al", "Al", "Al", "Ni", "Ni", "Ni", "Ni", "Ni", "Ni", "Ni", "Ni", "Ni", "Ni", "Ni", "Ni", "Ni", "Ni", "Ni", "Ni", "Ni", "Ni", "Ni", "Ni", "Ni", "Ni", "Ni", "Ni", "Ni", "Ni", "Ni", "Ni", "Ni", "Ni", "Ni", "Ni", "Ni", "Ni", "Ni", "Ni", "Ni", "Ni", "Ni", "Ni", "Ni", "Ni", "Ni", "Ni", "Ni", "Ni", "Ni", "Ni", "Ni", "Ni", "Ni", "Ni", "Ni", "Ni"], "cartesian_positions_angstrom": [[-1.929, 9.025, -14.15], [-2.42, 6.56, -14.17], [-3.001, 4.049, -14.126], [0.864, 5.977, -14.061], [-5.431, 9.46, -14.034], [-4.959, 11.863, -13.976], [-5.82, 7.041, -14.013], [-0.138, 1.165, -13.95], [0.319, 3.576, -13.958], [-3.796, 8.087, -12.943], [-4.21, 5.621, -12.933], [-0.534, 7.486, -12.974], [-1.222, 4.995, -12.8], [-3.384, 10.462, -12.737], [2.214, 4.544, -12.712], [-7.306, 8.433, -12.688], [1.797, 2.144, -12.672], [-1.772, 2.65, -12.597], [-1.65, 9.148, -11.748], [-5.31, 9.444, -11.607], [-2.432, 6.707, -11.682], [-0.172, 1.136, -11.534], [0.547, 5.957, -11.496], [-4.956, 11.897, -11.474], [-5.323, 7.091, -11.415], [0.217, 3.558, -11.294], [-3.559, 4.082, -11.186], [-3.487, 8.502, -10.41], [-1.43, 5.175, -10.233], [-2.994, 11.105, -10.143], [2.272, 4.716, -10.162], [1.936, 2.261, -9.888], [-1.897, 2.823, -9.799], [-3.851, 6.049, -9.798], [-1.093, 7.577, -9.506], [0.326, 4.431, -8.692], [4.004, 4.365, -8.615], [-4.271, 8.803, -8.314], [0.019, 2.186, -6.968], [0.016, 6.438, -6.916], [-4.364, 6.447, -7.046], [-4.408, 11.029, -6.879], [-2.185, 10.925, -5.408], [2.185, 2.185, -5.408], [-2.185, 2.185, -5.408], [-2.185, 6.555, -5.408], [-6.555, 8.74, -3.863], [2.185, 4.37, -3.863], [-2.185, 4.37, -3.863], [-2.185, 8.74, -3.863], [0.0, 8.74, -2.318], [-4.37, 8.74, -2.318], [0.0, 0.0, -2.318], [0.0, 4.37, -2.318], [-4.37, 6.555, -0.772], [-4.37, 10.925, -0.772], [0.0, 2.185, -0.772], [0.0, 6.555, -0.772], [-2.185, 2.185, 0.772], [-2.185, 6.555, 0.772], [-2.185, 10.925, 0.772], [2.185, 2.185, 0.772], [-2.185, 4.37, 2.318], [-2.185, 8.74, 2.318], [-6.555, 8.74, 2.318], [2.185, 4.37, 2.318], [0.0, 0.0, 3.863], [0.0, 4.37, 3.863], [-4.37, 4.37, 3.863], [-4.37, 8.74, 3.863], [0.0, 2.185, 5.408], [0.0, 6.555, 5.408], [-4.37, 6.555, 5.408], [-4.37, 10.925, 5.408], [-2.208, 10.997, 7.096], [2.232, 2.146, 6.98], [-2.202, 2.154, 6.844], [-2.2, 6.6, 6.907], [-2.267, 4.352, 8.296], [2.444, 4.396, 8.358], [-2.417, 8.703, 8.536], [-6.552, 8.86, 8.806], [0.058, 3.726, 9.397], [-0.084, 8.484, 9.806], [-0.093, 1.132, 10.222], [-4.618, 8.76, 10.803], [0.679, 5.844, 11.081], [-2.247, 8.361, 11.111], [-3.61, 6.109, 11.59], [-2.872, 10.773, 11.721], [-6.887, 8.967, 11.655], [2.294, 2.785, 11.768], [-0.854, 3.352, 12.004], [0.107, 8.06, 12.097], [2.93, 5.339, 12.143], [-4.863, 10.1, 13.133], [-1.297, 9.679, 13.278], [-2.307, 4.789, 13.315], [0.533, 1.858, 13.308], [0.933, 4.396, 13.296], [-1.779, 7.269, 13.335], [-5.287, 7.755, 13.36], [-4.274, 12.618, 13.361], [1.511, 6.765, 13.54], [-2.867, 11.098, 14.529], [-3.78, 6.292, 14.544], [2.469, 2.887, 14.533], [-3.307, 8.743, 14.552], [-0.866, 3.364, 14.596], [-6.712, 9.208, 14.569], [0.069, 8.245, 14.647], [-0.46, 5.774, 14.648], [2.999, 5.298, 14.658], [-4.8, 10.163, 15.786], [-1.386, 9.69, 15.84], [-5.266, 7.728, 15.816], [1.07, 4.343, 15.821], [-1.898, 7.266, 15.842], [-2.359, 4.811, 15.84], [0.562, 1.899, 15.829], [-4.274, 12.567, 15.839], [1.527, 6.769, 15.915], [-3.346, 8.709, 17.068], [-2.844, 11.123, 17.059], [2.512, 2.868, 17.04], [-6.714, 9.175, 17.061], [3.013, 5.306, 17.081], [-0.427, 5.805, 17.075], [-0.877, 3.373, 17.068], [0.057, 8.235, 17.096], [-3.823, 6.284, 17.06], [-4.786, 10.155, 18.298], [-4.273, 12.578, 18.317], [1.073, 4.343, 18.265], [0.58, 1.902, 18.289], [1.53, 6.781, 18.319], [-1.898, 7.266, 18.328], [-2.362, 4.833, 18.294], [-1.406, 9.678, 18.327], [-5.284, 7.73, 18.332], [2.524, 2.863, 19.519], [3.006, 5.3, 19.516], [-0.414, 5.821, 19.496], [-0.869, 3.382, 19.492], [0.063, 8.243, 19.569], [-3.352, 8.713, 19.586], [-3.838, 6.292, 19.552], [-2.85, 11.121, 19.577], [-6.728, 9.18, 19.57], [1.075, 4.344, 20.684], [1.579, 6.8, 20.727], [-1.871, 7.288, 20.818], [-2.334, 4.867, 20.738], [-1.403, 9.689, 20.851], [-4.806, 10.144, 20.825], [-5.313, 7.736, 20.854], [-4.308, 12.556, 20.819], [0.563, 1.885, 20.753]]}}, {"contact_face": "(111)", "contact_strains_percent": [0.5, -3.3], "area_angstrom2": 76.4, "formula": "Al36Ni101Sb34", "electron_barrier_eV": 0.95, "hole_barrier_eV": 0.62, "interface_energy_J_per_m2": 0.4, "rough_electron_barriers_at_the_semiconductors_upper_and_lower_faces_from_the_field_in_its_middle_eV": [0.89, 1.0], "k_mesh": [4, 4, 1], "largest_force_eV_per_angstrom": 0.05, "relaxation_settled": true, "thickest_mixed_layer_angstrom": 2.2, "contact_atoms": 101, "contact_atoms_over_3.6_angstrom_from_the_semiconductors": 47, "structure_from_the_learned_potential": {"lattice_angstrom": [[8.74, 0.0, 0.0], [0.0, 8.74, 0.0], [2.807, -0.886, 38.731]], "species": ["Ni", "Ni", "Ni", "Ni", "Ni", "Ni", "Ni", "Ni", "Ni", "Ni", "Ni", "Ni", "Ni", "Ni", "Ni", "Al", "Ni", "Ni", "Ni", "Ni", "Al", "Ni", "Al", "Ni", "Ni", "Ni", "Ni", "Ni", "Ni", "Sb", "Al", "Ni", "Ni", "Ni", "Ni", "Sb", "Sb", "Sb", "Sb", "Sb", "Al", "Al", "Al", "Al", "Sb", "Sb", "Sb", "Sb", "Al", "Al", "Al", "Al", "Sb", "Sb", "Sb", "Sb", "Al", "Al", "Al", "Al", "Sb", "Sb", "Sb", "Sb", "Al", "Al", "Al", "Al", "Sb", "Sb", "Sb", "Sb", "Al", "Al", "Al", "Al", "Sb", "Sb", "Sb", "Sb", "Al", "Al", "Al", "Al", "Sb", "Sb", "Sb", "Sb", "Al", "Al", "Al", "Al", "Sb", "Sb", "Sb", "Sb", "Ni", "Ni", "Ni", "Al", "Ni", "Ni", "Al", "Al", "Al", "Ni", "Ni", "Ni", "Ni", "Ni", "Ni", "Ni", "Ni", "Ni", "Ni", "Ni", "Ni", "Ni", "Ni", "Ni", "Ni", "Ni", "Ni", "Ni", "Ni", "Ni", "Ni", "Ni", "Ni", "Ni", "Ni", "Ni", "Ni", "Ni", "Ni", "Ni", "Ni", "Ni", "Ni", "Ni", "Ni", "Ni", "Ni", "Ni", "Ni", "Ni", "Ni", "Ni", "Ni", "Ni", "Ni", "Ni", "Ni", "Ni", "Ni", "Ni", "Ni", "Ni", "Ni", "Ni", "Ni", "Ni", "Ni", "Ni", "Ni", "Ni", "Ni", "Ni", "Ni", "Ni", "Ni"], "cartesian_positions_angstrom": [[7.624, 5.201, -14.954], [4.71, 2.297, -14.942], [2.945, 4.054, -14.939], [1.208, 5.802, -14.94], [2.372, 1.734, -14.931], [8.231, 7.553, -14.933], [5.287, 4.628, -14.921], [1.83, 8.158, -14.917], [6.473, 0.532, -14.905], [0.614, 3.476, -14.918], [0.037, 1.152, -14.905], [7.025, 2.881, -14.901], [5.872, 6.966, -14.905], [3.516, 6.4, -14.879], [4.152, 8.715, -14.863], [7.29, 6.541, -12.953], [1.939, 3.071, -12.927], [4.3, 3.585, -12.922], [6.026, 1.829, -12.915], [1.344, 0.772, -12.914], [0.952, 7.176, -12.91], [0.192, 4.876, -12.903], [3.67, 1.359, -12.885], [7.814, 0.099, -12.868], [8.318, 2.508, -12.866], [6.621, 4.238, -12.856], [2.46, 5.328, -12.856], [5.549, 8.265, -12.775], [3.15, 7.846, -12.715], [4.746, 5.957, -12.628], [5.722, 3.001, -10.924], [8.016, 4.044, -10.846], [0.322, 8.562, -10.835], [4.614, 0.845, -10.762], [3.283, 3.028, -10.778], [0.903, 2.165, -10.731], [1.83, 5.084, -10.441], [6.669, 8.366, -10.413], [2.623, 7.98, -10.255], [6.388, 5.428, -9.651], [4.106, 4.186, -8.786], [0.141, 8.649, -8.523], [8.607, 4.352, -8.512], [4.524, 0.085, -8.454], [4.337, 6.5, -7.028], [4.373, 2.244, -6.93], [0.02, 6.524, -6.924], [0.011, 2.137, -6.985], [6.555, 2.185, -5.408], [6.555, 6.555, -5.408], [2.185, 2.185, -5.408], [2.185, 6.555, -5.408], [6.555, 4.37, -3.863], [6.555, 0.0, -3.863], [2.185, 4.37, -3.863], [2.185, 0.0, -3.863], [0.0, 0.0, -2.318], [0.0, 4.37, -2.318], [4.37, 0.0, -2.318], [4.37, 4.37, -2.318], [0.0, 2.185, -0.772], [0.0, 6.555, -0.772], [4.37, 2.185, -0.772], [4.37, 6.555, -0.772], [2.185, 6.555, 0.772], [2.185, 2.185, 0.772], [6.555, 6.555, 0.772], [6.555, 2.185, 0.772], [2.185, 0.0, 2.318], [2.185, 4.37, 2.318], [6.555, 0.0, 2.318], [6.555, 4.37, 2.318], [4.37, 4.37, 3.863], [4.37, 0.0, 3.863], [0.0, 4.37, 3.863], [0.0, 0.0, 3.863], [4.37, 6.555, 5.408], [4.37, 2.185, 5.408], [0.0, 6.555, 5.408], [0.0, 2.185, 5.408], [6.561, 2.172, 6.932], [6.558, 6.553, 6.959], [2.181, 2.189, 6.959], [2.177, 6.568, 6.931], [6.54, 4.342, 8.495], [2.199, 4.4, 8.494], [6.608, 0.012, 8.511], [2.143, 8.729, 8.507], [4.373, 8.73, 9.953], [8.738, 4.385, 10.001], [4.368, 4.362, 10.069], [0.007, 0.011, 10.15], [4.077, 2.092, 11.541], [4.664, 6.628, 11.548], [0.013, 2.295, 11.669], [0.021, 6.479, 11.674], [2.581, 1.773, 13.568], [6.137, 7.013, 13.582], [4.358, 0.032, 13.629], [6.69, 0.628, 13.698], [7.285, 2.92, 13.705], [1.452, 5.876, 13.712], [2.035, 8.173, 13.714], [3.09, 4.101, 13.762], [5.638, 4.688, 13.766], [7.886, 5.28, 13.756], [0.836, 3.527, 13.765], [4.941, 2.411, 13.776], [3.785, 6.376, 13.79], [8.417, 7.631, 13.835], [0.296, 1.175, 13.843], [5.694, 8.344, 15.696], [3.941, 1.356, 15.718], [3.378, 7.774, 15.751], [1.636, 0.775, 15.761], [0.466, 4.857, 15.76], [2.193, 3.086, 15.76], [6.89, 4.263, 15.769], [6.276, 1.951, 15.758], [4.528, 3.707, 15.766], [7.428, 6.601, 15.765], [2.775, 5.451, 15.777], [5.126, 6.028, 15.778], [1.038, 7.189, 15.788], [8.022, 0.201, 15.797], [8.606, 2.532, 15.804], [1.785, 4.435, 17.774], [8.2, 3.859, 17.798], [5.864, 3.276, 17.785], [3.53, 2.68, 17.759], [2.368, 6.777, 17.787], [0.03, 6.184, 17.782], [6.445, 5.601, 17.782], [4.114, 5.021, 17.778], [2.952, 0.36, 17.769], [0.621, 8.517, 17.795], [7.018, 7.932, 17.764], [4.698, 7.353, 17.785], [1.197, 2.104, 17.797], [7.605, 1.528, 17.79], [5.276, 0.937, 17.741], [1.36, 5.763, 19.786], [7.769, 5.182, 19.801], [5.44, 4.597, 19.792], [3.111, 4.008, 19.775], [1.947, 8.094, 19.796], [8.349, 7.51, 19.792], [6.023, 6.928, 19.793], [3.693, 6.345, 19.792], [2.528, 1.678, 19.784], [0.196, 1.099, 19.803], [6.606, 0.519, 19.778], [4.28, 8.677, 19.783], [0.781, 3.434, 19.796], [7.188, 2.854, 19.798], [4.858, 2.261, 19.774], [0.939, 7.082, 21.795], [7.34, 6.503, 21.812], [5.016, 5.924, 21.802], [2.687, 5.337, 21.785], [1.524, 0.67, 21.814], [7.938, 0.086, 21.809], [5.62, 8.257, 21.8], [3.286, 7.674, 21.799], [2.106, 2.995, 21.785], [8.518, 2.428, 21.795], [6.188, 1.844, 21.79], [3.852, 1.258, 21.79], [0.354, 4.759, 21.804], [6.762, 4.182, 21.814], [4.433, 3.583, 21.785]]}, "structure_relaxed_in_r2scan": {"lattice_angstrom": [[8.74, 0.0, 0.0], [0.0, 8.74, 0.0], [2.811, -0.854, 38.817]], "species": ["Ni", "Ni", "Ni", "Ni", "Ni", "Ni", "Ni", "Ni", "Ni", "Ni", "Ni", "Ni", "Ni", "Ni", "Ni", "Al", "Ni", "Ni", "Ni", "Ni", "Al", "Ni", "Al", "Ni", "Ni", "Ni", "Ni", "Ni", "Ni", "Sb", "Al", "Ni", "Ni", "Ni", "Ni", "Sb", "Sb", "Sb", "Sb", "Sb", "Al", "Al", "Al", "Al", "Sb", "Sb", "Sb", "Sb", "Al", "Al", "Al", "Al", "Sb", "Sb", "Sb", "Sb", "Al", "Al", "Al", "Al", "Sb", "Sb", "Sb", "Sb", "Al", "Al", "Al", "Al", "Sb", "Sb", "Sb", "Sb", "Al", "Al", "Al", "Al", "Sb", "Sb", "Sb", "Sb", "Al", "Al", "Al", "Al", "Sb", "Sb", "Sb", "Sb", "Al", "Al", "Al", "Al", "Sb", "Sb", "Sb", "Sb", "Ni", "Ni", "Ni", "Al", "Ni", "Ni", "Al", "Al", "Al", "Ni", "Ni", "Ni", "Ni", "Ni", "Ni", "Ni", "Ni", "Ni", "Ni", "Ni", "Ni", "Ni", "Ni", "Ni", "Ni", "Ni", "Ni", "Ni", "Ni", "Ni", "Ni", "Ni", "Ni", "Ni", "Ni", "Ni", "Ni", "Ni", "Ni", "Ni", "Ni", "Ni", "Ni", "Ni", "Ni", "Ni", "Ni", "Ni", "Ni", "Ni", "Ni", "Ni", "Ni", "Ni", "Ni", "Ni", "Ni", "Ni", "Ni", "Ni", "Ni", "Ni", "Ni", "Ni", "Ni", "Ni", "Ni", "Ni", "Ni", "Ni", "Ni", "Ni", "Ni", "Ni", "Ni"], "cartesian_positions_angstrom": [[7.64, 5.202, -14.97], [4.728, 2.293, -14.981], [2.964, 4.045, -14.969], [1.221, 5.802, -14.985], [2.382, 1.732, -14.956], [8.231, 7.556, -14.969], [5.305, 4.627, -14.946], [1.835, 8.157, -14.954], [6.481, 0.539, -14.952], [0.634, 3.473, -14.954], [0.047, 1.156, -14.94], [7.041, 2.881, -14.934], [5.882, 6.973, -14.93], [3.524, 6.4, -14.916], [4.16, 8.711, -14.892], [7.304, 6.531, -12.925], [1.949, 3.079, -12.929], [4.296, 3.579, -12.947], [6.04, 1.827, -12.947], [1.346, 0.77, -12.943], [0.968, 7.175, -12.916], [0.216, 4.875, -12.932], [3.672, 1.353, -12.874], [7.817, 0.097, -12.904], [8.332, 2.505, -12.895], [6.635, 4.224, -12.857], [2.485, 5.333, -12.901], [5.558, 8.268, -12.816], [3.164, 7.837, -12.7], [4.769, 5.948, -12.608], [5.733, 2.971, -10.925], [8.017, 4.046, -10.853], [0.316, 8.539, -10.844], [4.613, 0.832, -10.763], [3.298, 3.018, -10.755], [0.909, 2.15, -10.756], [1.815, 5.081, -10.476], [6.669, 8.382, -10.41], [2.62, 7.991, -10.218], [6.362, 5.44, -9.683], [4.104, 4.197, -8.78], [0.142, 8.657, -8.518], [8.589, 4.347, -8.524], [4.522, 0.086, -8.439], [4.333, 6.485, -7.017], [4.371, 2.254, -6.92], [0.017, 6.513, -6.932], [0.006, 2.142, -6.979], [6.555, 2.185, -5.408], [6.555, 6.555, -5.408], [2.185, 2.185, -5.408], [2.185, 6.555, -5.408], [6.555, 4.37, -3.863], [6.555, 0.0, -3.863], [2.185, 4.37, -3.863], [2.185, 0.0, -3.863], [0.0, 0.0, -2.318], [0.0, 4.37, -2.318], [4.37, 0.0, -2.318], [4.37, 4.37, -2.318], [0.0, 2.185, -0.772], [0.0, 6.555, -0.772], [4.37, 2.185, -0.772], [4.37, 6.555, -0.772], [2.185, 6.555, 0.772], [2.185, 2.185, 0.772], [6.555, 6.555, 0.772], [6.555, 2.185, 0.772], [2.185, 0.0, 2.318], [2.185, 4.37, 2.318], [6.555, 0.0, 2.318], [6.555, 4.37, 2.318], [4.37, 4.37, 3.863], [4.37, 0.0, 3.863], [0.0, 4.37, 3.863], [0.0, 0.0, 3.863], [4.37, 6.555, 5.408], [4.37, 2.185, 5.408], [0.0, 6.555, 5.408], [0.0, 2.185, 5.408], [6.562, 2.173, 6.934], [6.558, 6.542, 6.957], [2.182, 2.196, 6.959], [2.179, 6.561, 6.933], [6.534, 4.338, 8.491], [2.204, 4.4, 8.496], [6.617, 0.002, 8.491], [2.131, 8.731, 8.488], [4.374, 8.726, 9.917], [8.735, 4.383, 10.0], [4.372, 4.354, 10.082], [0.006, 0.016, 10.155], [4.074, 2.075, 11.519], [4.66, 6.627, 11.527], [0.019, 2.287, 11.646], [-0.009, 6.485, 11.649], [2.578, 1.775, 13.538], [6.139, 7.004, 13.555], [4.355, 0.036, 13.655], [6.687, 0.616, 13.657], [7.294, 2.913, 13.691], [1.443, 5.877, 13.686], [2.038, 8.179, 13.675], [3.094, 4.099, 13.707], [5.633, 4.679, 13.706], [7.89, 5.277, 13.757], [0.834, 3.526, 13.761], [4.94, 2.402, 13.763], [3.784, 6.375, 13.776], [8.422, 7.625, 13.835], [0.295, 1.183, 13.841], [5.683, 8.328, 15.709], [3.932, 1.339, 15.715], [3.368, 7.766, 15.762], [1.618, 0.765, 15.77], [0.456, 4.842, 15.755], [2.186, 3.079, 15.758], [6.877, 4.254, 15.758], [6.266, 1.94, 15.768], [4.52, 3.691, 15.769], [7.418, 6.59, 15.764], [2.769, 5.44, 15.772], [5.117, 6.015, 15.777], [1.03, 7.177, 15.796], [8.011, 0.191, 15.796], [8.598, 2.525, 15.803], [1.778, 4.432, 17.786], [8.193, 3.854, 17.81], [5.859, 3.272, 17.799], [3.523, 2.677, 17.766], [2.363, 6.772, 17.792], [0.029, 6.176, 17.795], [6.438, 5.596, 17.786], [4.108, 5.019, 17.785], [2.944, 0.359, 17.789], [0.615, 8.512, 17.812], [7.018, 7.928, 17.776], [4.691, 7.347, 17.801], [1.19, 2.099, 17.809], [7.604, 1.525, 17.797], [5.27, 0.936, 17.765], [1.363, 5.767, 19.811], [7.773, 5.188, 19.822], [5.442, 4.605, 19.814], [3.115, 4.018, 19.8], [1.95, 8.099, 19.817], [8.349, 7.514, 19.818], [6.024, 6.933, 19.816], [3.694, 6.351, 19.814], [2.533, 1.689, 19.811], [0.2, 1.104, 19.825], [6.607, 0.523, 19.799], [4.287, 8.679, 19.811], [0.781, 3.442, 19.822], [7.188, 2.859, 19.821], [4.86, 2.269, 19.807], [0.948, 7.102, 21.827], [7.352, 6.521, 21.852], [5.025, 5.944, 21.833], [2.695, 5.36, 21.823], [1.536, 0.692, 21.854], [7.945, 0.105, 21.839], [5.631, 8.273, 21.847], [3.295, 7.696, 21.834], [2.118, 3.018, 21.824], [8.531, 2.446, 21.829], [6.203, 1.856, 21.831], [3.867, 1.272, 21.829], [0.366, 4.778, 21.858], [6.776, 4.2, 21.857], [4.449, 3.598, 21.826]]}}], "notes_on_the_results": {"notes": ["in all of its cells the two crystals have mixed, so the interface isn't abrupt: the barrier there is that of the mixed layer found, and not of the contact's own crystal and face, and the interface energy includes the heat of that reaction, as far as this thin cell and short search let it go", "the search could add or remove atoms at the chemical potentials given, as if from a reservoir, and the interface energy includes what that gained; had the two crystals been their only source, with pure elements left over, the same cells would give 0.36 J/m², or less if those elements reacted in turn", "the learned potential has no spin; in r²SCAN the moments were started parallel, and some may have turned over; no other start was tried, though another order may lie lower, and the real crystal may be antiferromagnetic or nonmagnetic"]}, "run_times": ["structure search with the learned potential PET-MAD, 4 runs (158 to 202 atoms): 1,125 to 1,606 s each on 16 vCPUs (AMD EPYC).", "r²SCAN relaxation in our DFT code, 3 runs (158 to 171 atoms): 801 to 1,258 s each on 16 vCPUs (AMD EPYC, Intel Xeon).", "r²SCAN single point in our DFT code (166 atoms): 7,160 s on 60 vCPUs (Intel Xeon).", "r²SCAN single point in our DFT code (158 atoms): 412 s on 16 vCPUs (AMD EPYC).", "r²SCAN single point in our DFT code (171 atoms): 735 s on 60 vCPUs (AMD EPYC).", "r²SCAN relaxation of the bulk contact, strained and unstrained, in our DFT code, 3 runs (1 atoms): 39 to 47 s each on 4 vCPUs (AMD EPYC)."]}